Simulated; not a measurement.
{"series": "Capture at the (0/-1) level of v_N in β-Si₃N₄, alone and with a neighbouring defect", "what_changes": "the neighbour", "about": "These values are gathered from the members' own records, and the series may have further members that aren't given here. A pair of members is compared in the methods that have both. The methods disagree on it if two put it in opposite orders, each by more than any stated margin, and it's otherwise too close to tell if one is within that margin. Signs are counted likewise. A percentage is null where the mean size is within the margin. Agreement between methods doesn't show that they're right.", "quantities": [{"quantity": "the level above the valence band, in eV", "methods_and_checks": ["DFT, in supercells of 120 to 224 sites, with the screened hybrid HSE06, r²SCAN with 1/ε∞ of exact exchange (DD-r²SCAN), the middle-range hybrid HISS and plain r²SCAN. Each has its own band edges and its own curves, along the line between the two charges' minima. A small v is a vacancy. HSE06's levels passed their lab check, missing 55 measured ones, mostly in Si, Ge and GaN, by 0.13 eV on average (10% of the gap), while HISS's and r²SCAN's failed it. HSE06's differences within a host missed by 0.14 eV, nearly their own mean size, its only three in oxides were about 0.4 eV too shallow, and no gate oxide or silicon nitride was checked."], "members": [{"member": "v_N", "note": "It lies on site 2 of N's 2 kinds (3 Si at a mean 1.74 Å in the crystal). Its own record has further notes.", "HSE06": 2.96, "DD-r²SCAN": 3.67, "HISS": 3.58, "r²SCAN": 2.44}, {"member": "B_Si–v_N", "note": "It lies on site 1 of N's 2 kinds (3 Si at a mean 1.73 Å in the crystal). -1 is never the stable charge.", "HSE06": 4.83, "DD-r²SCAN": 5.38, "HISS": 5.43, "r²SCAN": 4.17}, {"member": "C_N–v_N", "note": "It lies on site 1 of N's 2 kinds (3 Si at a mean 1.73 Å in the crystal) and site 2 of N's 2 kinds (3 Si at a mean 1.74 Å in the crystal). Its own record has further notes.", "HSE06": 3.52, "DD-r²SCAN": 4.06, "HISS": 4.12, "r²SCAN": 2.85}, {"member": "Mg_Si–v_N", "note": "It lies on site 1 of N's 2 kinds (3 Si at a mean 1.73 Å in the crystal). 0 is never the stable charge. Its own record has further notes.", "HSE06": 0.96, "DD-r²SCAN": 1.63, "r²SCAN": 0.42}, {"member": "Al_Si–v_N", "note": "It lies on site 1 of N's 2 kinds (3 Si at a mean 1.73 Å in the crystal).", "HSE06": 3.57, "DD-r²SCAN": 4.09, "HISS": 4.13, "r²SCAN": 2.91}, {"member": "P_Si–v_N", "note": "It lies on site 2 of N's 2 kinds (3 Si at a mean 1.74 Å in the crystal). -1 is never the stable charge.", "HSE06": 4.28, "DD-r²SCAN": 4.84, "HISS": 4.95, "r²SCAN": 3.55}, {"member": "Ti_Si–v_N", "note": "It lies on site 1 of N's 2 kinds (3 Si at a mean 1.73 Å in the crystal). Its own record has further notes.", "HSE06": 2.82, "DD-r²SCAN": 3.43, "HISS": 3.37, "r²SCAN": 2.27}, {"member": "Ge_Si–v_N", "note": "It lies on site 1 of N's 2 kinds (3 Si at a mean 1.73 Å in the crystal). Its own record has further notes.", "HSE06": 2.98, "DD-r²SCAN": 3.64, "HISS": 3.56, "r²SCAN": 2.43}, {"member": "Hf_Si–v_N", "note": "It lies on site 1 of N's 2 kinds (3 Si at a mean 1.73 Å in the crystal).", "HSE06": 2.92, "DD-r²SCAN": 3.53, "HISS": 3.43}]}, {"quantity": "the mean of the two charges' relaxation energies, in eV", "methods_and_checks": ["DFT, in supercells of 120 to 224 sites, with the screened hybrid HSE06, r²SCAN with 1/ε∞ of exact exchange (DD-r²SCAN), the middle-range hybrid HISS and plain r²SCAN. Each has its own band edges and its own curves, along the line between the two charges' minima. A small v is a vacancy. These missed their lab check: 20 in HSE06, mostly in GaN, were too large by 0.17 eV on average (53% of their mean), as an offset and not a factor, though changes within a host were good to 28%."], "members": [{"member": "v_N", "note": "It lies on site 2 of N's 2 kinds (3 Si at a mean 1.74 Å in the crystal). Its own record has further notes.", "HSE06": 1.0, "HISS": 1.1, "r²SCAN": 0.99}, {"member": "B_Si–v_N", "note": "It lies on site 1 of N's 2 kinds (3 Si at a mean 1.73 Å in the crystal). -1 is never the stable charge.", "HSE06": 0.83, "DD-r²SCAN": 0.89, "HISS": 0.92, "r²SCAN": 0.79}, {"member": "C_N–v_N", "note": "It lies on site 1 of N's 2 kinds (3 Si at a mean 1.73 Å in the crystal) and site 2 of N's 2 kinds (3 Si at a mean 1.74 Å in the crystal). Its own record has further notes.", "HSE06": 1.37, "DD-r²SCAN": 1.45, "HISS": 1.52}, {"member": "Mg_Si–v_N", "note": "It lies on site 1 of N's 2 kinds (3 Si at a mean 1.73 Å in the crystal). 0 is never the stable charge. Its own record has further notes. HSE06's, DD-r²SCAN's and r²SCAN's rest on an extended curve.", "HSE06": 1.47, "DD-r²SCAN": 1.59, "r²SCAN": 1.33}, {"member": "Al_Si–v_N", "note": "It lies on site 1 of N's 2 kinds (3 Si at a mean 1.73 Å in the crystal).", "HSE06": 1.1, "HISS": 1.21, "r²SCAN": 1.04}, {"member": "P_Si–v_N", "note": "It lies on site 2 of N's 2 kinds (3 Si at a mean 1.74 Å in the crystal). -1 is never the stable charge.", "HSE06": 1.05, "DD-r²SCAN": 1.11, "HISS": 1.12, "r²SCAN": 1.04}, {"member": "Ti_Si–v_N", "note": "It lies on site 1 of N's 2 kinds (3 Si at a mean 1.73 Å in the crystal). Its own record has further notes.", "HSE06": 0.87, "DD-r²SCAN": 0.94, "HISS": 1.05, "r²SCAN": 0.78}, {"member": "Ge_Si–v_N", "note": "It lies on site 1 of N's 2 kinds (3 Si at a mean 1.73 Å in the crystal). Its own record has further notes.", "HSE06": 1.07, "HISS": 1.23, "r²SCAN": 1.04}, {"member": "Hf_Si–v_N", "note": "It lies on site 1 of N's 2 kinds (3 Si at a mean 1.73 Å in the crystal).", "HSE06": 0.75, "DD-r²SCAN": 0.8, "r²SCAN": 0.73}]}, {"quantity": "the classical barrier to capturing an electron, in eV, where the level is in the gap and the curves give one under 2.5", "methods_and_checks": ["DFT, in supercells of 120 to 224 sites, with the screened hybrid HSE06, r²SCAN with 1/ε∞ of exact exchange (DD-r²SCAN), the middle-range hybrid HISS and plain r²SCAN. Each has its own band edges and its own curves, along the line between the two charges' minima. A small v is a vacancy. These missed their lab check: half of 16 in HSE06 were 0.12 to 2.3 eV where the measured activation energy is under 0.09, so a high one doesn't show that the real capture is slow."], "members": [{"member": "v_N", "note": "It lies on site 2 of N's 2 kinds (3 Si at a mean 1.74 Å in the crystal). Its own record has further notes. HSE06's, DD-r²SCAN's and HISS's rest on an extended curve."}, {"member": "B_Si–v_N", "note": "It lies on site 1 of N's 2 kinds (3 Si at a mean 1.73 Å in the crystal). -1 is never the stable charge. HSE06's, DD-r²SCAN's, HISS's and r²SCAN's rest on an extended curve.", "HSE06": 0.01, "HISS": 0.03, "r²SCAN": 0.0}, {"member": "C_N–v_N", "note": "It lies on site 1 of N's 2 kinds (3 Si at a mean 1.73 Å in the crystal) and site 2 of N's 2 kinds (3 Si at a mean 1.74 Å in the crystal). Its own record has further notes. HSE06's, DD-r²SCAN's, HISS's and r²SCAN's rest on an extended curve.", "HSE06": 0.09, "r²SCAN": 0.08}, {"member": "Mg_Si–v_N", "note": "It lies on site 1 of N's 2 kinds (3 Si at a mean 1.73 Å in the crystal). 0 is never the stable charge. Its own record has further notes. DD-r²SCAN's rests on an extended curve."}, {"member": "Al_Si–v_N", "note": "It lies on site 1 of N's 2 kinds (3 Si at a mean 1.73 Å in the crystal). HSE06's, DD-r²SCAN's, HISS's and r²SCAN's rest on an extended curve."}, {"member": "P_Si–v_N", "note": "It lies on site 2 of N's 2 kinds (3 Si at a mean 1.74 Å in the crystal). -1 is never the stable charge. HSE06's, DD-r²SCAN's and r²SCAN's rest on an extended curve.", "HSE06": 0.07, "r²SCAN": 0.06}, {"member": "Ti_Si–v_N", "note": "It lies on site 1 of N's 2 kinds (3 Si at a mean 1.73 Å in the crystal). Its own record has further notes."}, {"member": "Ge_Si–v_N", "note": "It lies on site 1 of N's 2 kinds (3 Si at a mean 1.73 Å in the crystal). Its own record has further notes. DD-r²SCAN's rests on an extended curve."}, {"member": "Hf_Si–v_N", "note": "It lies on site 1 of N's 2 kinds (3 Si at a mean 1.73 Å in the crystal)."}]}, {"quantity": "the classical barrier to capturing a hole, in eV, where the level is in the gap and the curves give one under 2.5", "methods_and_checks": ["DFT, in supercells of 120 to 224 sites, with the screened hybrid HSE06, r²SCAN with 1/ε∞ of exact exchange (DD-r²SCAN), the middle-range hybrid HISS and plain r²SCAN. Each has its own band edges and its own curves, along the line between the two charges' minima. A small v is a vacancy. These missed their lab check: half of 16 in HSE06 were 0.12 to 2.3 eV where the measured activation energy is under 0.09, so a high one doesn't show that the real capture is slow."], "members": [{"member": "v_N", "note": "It lies on site 2 of N's 2 kinds (3 Si at a mean 1.74 Å in the crystal). Its own record has further notes."}, {"member": "B_Si–v_N", "note": "It lies on site 1 of N's 2 kinds (3 Si at a mean 1.73 Å in the crystal). -1 is never the stable charge. HSE06's is over 2.5."}, {"member": "C_N–v_N", "note": "It lies on site 1 of N's 2 kinds (3 Si at a mean 1.73 Å in the crystal) and site 2 of N's 2 kinds (3 Si at a mean 1.74 Å in the crystal). Its own record has further notes. HSE06's is over 2.5."}, {"member": "Mg_Si–v_N", "note": "It lies on site 1 of N's 2 kinds (3 Si at a mean 1.73 Å in the crystal). 0 is never the stable charge. Its own record has further notes. HSE06's, DD-r²SCAN's and r²SCAN's rest on an extended curve.", "HSE06": 0.03, "DD-r²SCAN": 0.01}, {"member": "Al_Si–v_N", "note": "It lies on site 1 of N's 2 kinds (3 Si at a mean 1.73 Å in the crystal)."}, {"member": "P_Si–v_N", "note": "It lies on site 2 of N's 2 kinds (3 Si at a mean 1.74 Å in the crystal). -1 is never the stable charge. HSE06's and r²SCAN's rest on an extended curve."}, {"member": "Ti_Si–v_N", "note": "It lies on site 1 of N's 2 kinds (3 Si at a mean 1.73 Å in the crystal). Its own record has further notes."}, {"member": "Ge_Si–v_N", "note": "It lies on site 1 of N's 2 kinds (3 Si at a mean 1.73 Å in the crystal). Its own record has further notes. HSE06's rests on an extended curve."}, {"member": "Hf_Si–v_N", "note": "It lies on site 1 of N's 2 kinds (3 Si at a mean 1.73 Å in the crystal)."}]}]}